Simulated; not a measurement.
{"formula": "EuMgGe", "space_group": "Pnma", "property": "band gap", "method": {"name": "HSE06, without phonons or spin–orbit coupling", "program": "dft", "known_error": "In our tests HSE06 and r²SCAN disagreed on which magnets are half-metals, as on Co₂MnSi and Co₂FeSi, and we have no test of one spin's gap against measurement."}, "notes": ["HSE06 exaggerates a metal's splitting of the spins, and can make a half-metal of one that really has no such gap, or no moments.", "The remaining notes are on the crystal's structure and ground state.", "r²SCAN puts Eu's filled 4f levels too high, which narrows the gap of a compound of divalent Eu or closes it, and its volume can be 5% too small.", "r²SCAN can choose the wrong magnetic order in a metal."], "values": {"band_gap_eV": 0.0, "gap_of_one_spin_eV": 0.44}, "structure": {"cell": {"a": 7.615, "b": 4.504, "c": 8.496}, "sites": [["Eu", "4c", 0.018, 0.25, 0.1819], ["Mg", "4c", 0.1441, 0.25, 0.5631], ["Ge", "4c", 0.2748, 0.25, 0.8877]], "relaxed_in": "r²SCAN", "starting_structure": "a calculated one from the Materials Project"}, "ground_state": {"method": "r²SCAN", "program": "dft", "energy_above_hull_meV_per_atom": 0, "band_gap_eV": 0.0, "magnetic_order": "ferromagnetic"}, "notes_on_the_results": {"notes": ["It is a half-metal in HSE06: the minority spin has a gap of 0.44 eV, with the Fermi level about 0.1 eV above the gap's lower edge.", "In r²SCAN it is a half-metal too."]}, "run_times": {"this_property": ["HSE06 single point with band energies, 2 runs (12 atoms, 54 k-points, bands at 15 k-points, spin-polarised): 12 to 14 min each on 16 vCPUs (AMD EPYC).", "PBEsol+U single point, 2 runs (12 atoms, 8 k-points, spin-polarised): 11 to 12 s each on 4 vCPUs (AMD EPYC).", "PBEsol+U search for the lowest filling of the orbitals (12 atoms, 8 k-points, spin-polarised, light settings): 38 s on 4 vCPUs (AMD EPYC).", "Together these used 7.2 vCPU-hours."]}}